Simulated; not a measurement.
{"formula": "AgMnOS", "space_group": "P4/nmm", "property": "band gap", "method": {"name": "HSE06, without phonons or spin–orbit coupling", "program": "dft", "known_error": "In our tests HSE06 left no gap in two magnets that are measured to have one of about 1 eV or more."}, "notes": ["The calculation keeps the crystal's symmetry, so it could miss a gap that needs orbitals or charges to order, or atoms to pair.", "The remaining notes are on the crystal's structure and ground state.", "Without a U, r²SCAN can turn an insulating sulfide or selenide with moments into a metal, as r²SCAN did GaV₄S₈ in our tests, though most such metals had no gap in HSE06 either.", "r²SCAN can give a metal moments that are too large, or that the real one lacks, and can choose the wrong order."], "values": {"band_gap_eV": 0.0}, "structure": {"origin_choice": 2, "cell": {"a": 3.721, "c": 9.369}, "sites": [["Ag", "2c", 0.25, 0.25, 0.3543], ["Mn", "2c", 0.25, 0.25, 0.9216], ["O", "2a", 0.75, 0.25, 0], ["S", "2c", 0.25, 0.25, 0.6671]], "relaxed_in": "r²SCAN", "starting_structure": "a calculated one from the Open Quantum Materials Database"}, "ground_state": {"method": "r²SCAN", "program": "dft", "energy_above_hull_meV_per_atom": 88, "band_gap_eV": 0.0, "magnetic_order": "antiferromagnetic"}, "run_times": {"this_property": ["HSE06 single point with band energies, 2 runs (16 atoms, 50 k-points, bands at 8 k-points, spin-polarised): 46 to 51 s each on 16 vCPUs (AMD EPYC).", "PBEsol+U single point, 2 runs (16 atoms, 16 k-points, spin-polarised): 9 to 11 s each on 4 vCPUs (AMD EPYC).", "PBEsol+U search for the lowest filling of the orbitals (16 atoms, 16 k-points, spin-polarised, light settings): 6 s on 4 vCPUs (AMD EPYC).", "Together these used 28 vCPU-minutes."]}}